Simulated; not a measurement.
{"material": "amorphous Nb₀.₇Ga₀.₃O₂.₂ on GaN", "family": "amorphous insulators on GaN and silicon carbide", "design": {"channel": "GaN", "host": "Nb", "guest": "Ga", "share": 0.3, "nitrogen": 0}, "what": "one periodic stack of amorphous Nb₀.₇Ga₀.₃O₂.₂ and GaN(0001), with two interfaces", "formula": "Ga130Nb24H18N120O84", "method": "Quenched from the melt with the learned potential PET-MAD, and partly relaxed in r²SCAN with the channel's inner planes held. The barriers use this stack's line-up, HSE06 edges for the channel, and dielectric-dependent PBE0 edges for the vibrating glass. The channel is two mirrored halves, whose backs are capped with hydrogen and face each other across a gap.", "check_against_measurements": {"summary": "Barriers for holes were compared with 18 photoemission values from three groups, mostly of simple oxides on GaN. A change of insulator within one group's values was 0.63 eV off, against 1.03 eV for predicting no change, but among the metal oxides alone it was hardly better than predicting no change. Barriers for electrons failed the same check (1.6 eV off, no better than no change), and oxynitrides, the interface's own dipole and the other properties are unchecked.", "properties": {"barrier for holes": {"bar": "missed, with an error in a change of 0.63 eV, where 0.5 was allowed and predicting no change gives 1.03", "least_change_taken_as_resolved": "0.65 eV"}}, "failed": {"barrier for electrons": "an error in a change of 1.63 eV, against a bar of 0.50 and 1.60 for predicting no change"}}, "known_limit": "Against 12 measured cases on GaN and SiC, ten of this method's conduction edges were within about 0.8 eV, as often high as low. MgO's was about 3 eV too low, and that of an oxide of Al and Ti 1.5 eV too high. So a change in the barrier for electrons between insulators was no better than predicting none.", "caveats": ["By our own rule, a cell is partly crystallised if its cations' strongest Bragg peak is over half a perfect crystal's. Glassy ones have 0.15 to 0.4 of it, and some lie between.", "The hybrid's gaps of these glasses can miss those of real films by about 2 eV either way. Silica's is 9.9 eV against a measured 8.9 (Afanas'ev and Stesmans, 2000), and MgO's barriers on GaN are 2.3 eV for holes and 0.1 for electrons, against a measured 1.2 and 2.8 (Supardan and colleagues, 2019)."], "quench_ps": 14.1, "partly_crystallised": false, "strongest_bragg_peak_of_the_cations": 0.258, "barriers_ev": {"electrons": 0.768, "holes": 1.744}, "r2scan_gap_at_one_k_point_ev": 2.27, "largest_force_left_ev_angstrom": 0.104, "structure_from_learned_potential": {"lattice_angstrom": [[9.567, 5.524, 0.0], [-9.567, 5.524, 0.0], [0.0, 0.0, 49.573]], "sites_fractional": [["Ga", 0.9981, 0.496, 0.5661], ["Ga", 0.1682, 0.8315, 0.5672], ["Ga", 0.9935, 0.9961, 0.5658], ["Ga", 0.1641, 0.33, 0.5661], ["Ga", 0.3305, 0.6631, 0.5641], ["Ga", 0.3321, 0.1655, 0.5658], ["Ga", 0.4975, 0.5001, 0.566], ["Ga", 0.6621, 0.8325, 0.5655], ["Ga", 0.4998, 0.0055, 0.5655], ["Ga", 0.6663, 0.3354, 0.5651], ["Ga", 0.8322, 0.6671, 0.5655], ["Ga", 0.8336, 0.1681, 0.5656], ["N", 0.165, 0.6645, 0.5525], ["N", 0.3311, 0.9998, 0.553], ["N", 0.1624, 0.1611, 0.5534], ["N", 0.3317, 0.4964, 0.5526], ["N", 0.4969, 0.8355, 0.5536], ["N", 0.4981, 0.334, 0.5529], ["N", 0.664, 0.6665, 0.5528], ["N", 0.8283, 0.9969, 0.5525], ["N", 0.668, 0.1705, 0.5524], ["N", 0.8331, 0.501, 0.553], ["N", 0.0004, 0.8318, 0.5537], ["N", 0.0019, 0.3328, 0.5524], ["Ga", 0.166, 0.6664, 0.5136], ["Ga", 0.3326, 0.9997, 0.5138], ["Ga", 0.166, 0.1657, 0.5139], ["Ga", 0.333, 0.499, 0.5134], ["Ga", 0.4999, 0.8341, 0.5137], ["Ga", 0.4997, 0.3335, 0.5136], ["Ga", 0.6663, 0.6665, 0.5136], ["Ga", 0.8328, 0.9997, 0.5136], ["Ga", 0.6673, 0.1674, 0.5135], ["Ga", 0.8337, 0.5002, 0.5137], ["Ga", 0.0006, 0.8332, 0.5141], ["Ga", 0.0006, 0.3335, 0.5136], ["N", 0.0, 0.5, 0.5007], ["N", 0.1667, 0.8333, 0.5007], ["N", 0.0, 0.0, 0.5007], ["N", 0.1667, 0.3333, 0.5007], ["N", 0.3333, 0.6667, 0.5007], ["N", 0.3333, 0.1667, 0.5007], ["N", 0.5, 0.5, 0.5007], ["N", 0.6667, 0.8333, 0.5007], ["N", 0.5, 0.0, 0.5007], ["N", 0.6667, 0.3333, 0.5007], ["N", 0.8333, 0.6667, 0.5007], ["N", 0.8333, 0.1667, 0.5007], ["Ga", 0.0, 0.5, 0.4612], ["Ga", 0.1667, 0.8333, 0.4612], ["Ga", 0.0, 0.0, 0.4612], ["Ga", 0.1667, 0.3333, 0.4612], ["Ga", 0.3333, 0.6667, 0.4612], ["Ga", 0.3333, 0.1667, 0.4612], ["Ga", 0.5, 0.5, 0.4612], ["Ga", 0.6667, 0.8333, 0.4612], ["Ga", 0.5, 0.0, 0.4612], ["Ga", 0.6667, 0.3333, 0.4612], ["Ga", 0.8333, 0.6667, 0.4612], ["Ga", 0.8333, 0.1667, 0.4612], ["N", 0.1667, 0.6667, 0.4483], ["N", 0.3333, 1.0, 0.4483], ["N", 0.1667, 0.1667, 0.4483], ["N", 0.3333, 0.5, 0.4483], ["N", 0.5, 0.8333, 0.4483], ["N", 0.5, 0.3333, 0.4483], ["N", 0.6667, 0.6667, 0.4483], ["N", 0.8333, 1.0, 0.4483], ["N", 0.6667, 0.1667, 0.4483], ["N", 0.8333, 0.5, 0.4483], ["N", 0.0, 0.8333, 0.4483], ["N", 1.0, 0.3333, 0.4483], ["Ga", 0.1667, 0.6667, 0.4088], ["Ga", 0.3333, 1.0, 0.4088], ["Ga", 0.1667, 0.1667, 0.4088], ["Ga", 0.3333, 0.5, 0.4088], ["Ga", 0.5, 0.8333, 0.4088], ["Ga", 0.5, 0.3333, 0.4088], ["Ga", 0.6667, 0.6667, 0.4088], ["Ga", 0.8333, 1.0, 0.4088], ["Ga", 0.6667, 0.1667, 0.4088], ["Ga", 0.8333, 0.5, 0.4088], ["Ga", 0.0, 0.8333, 0.4088], ["Ga", 1.0, 0.3333, 0.4088], ["N", 0.0, 0.5, 0.3959], ["N", 0.1667, 0.8333, 0.3959], ["N", 0.0, 0.0, 0.3959], ["N", 0.1667, 0.3333, 0.3959], ["N", 0.3333, 0.6667, 0.3959], ["N", 0.3333, 0.1667, 0.3959], ["N", 0.5, 0.5, 0.3959], ["N", 0.6667, 0.8333, 0.3959], ["N", 0.5, 0.0, 0.3959], ["N", 0.6667, 0.3333, 0.3959], ["N", 0.8333, 0.6667, 0.3959], ["N", 0.8333, 0.1667, 0.3959], ["Ga", 0.0, 0.5, 0.3564], ["Ga", 0.1667, 0.8333, 0.3564], ["Ga", 0.0, 0.0, 0.3564], ["Ga", 0.1667, 0.3333, 0.3564], ["Ga", 0.3333, 0.6667, 0.3564], ["Ga", 0.3333, 0.1667, 0.3564], ["Ga", 0.5, 0.5, 0.3564], ["Ga", 0.6667, 0.8333, 0.3564], ["Ga", 0.5, 0.0, 0.3564], ["Ga", 0.6667, 0.3333, 0.3564], ["Ga", 0.8333, 0.6667, 0.3564], ["Ga", 0.8333, 0.1667, 0.3564], ["N", 0.1667, 0.6667, 0.3435], ["N", 0.3333, 1.0, 0.3435], ["N", 0.1667, 0.1667, 0.3435], ["N", 0.3333, 0.5, 0.3435], ["N", 0.5, 0.8333, 0.3435], ["N", 0.5, 0.3333, 0.3435], ["N", 0.6667, 0.6667, 0.3435], ["N", 0.8333, 1.0, 0.3435], ["N", 0.6667, 0.1667, 0.3435], ["N", 0.8333, 0.5, 0.3435], ["N", 0.0, 0.8333, 0.3435], ["N", 1.0, 0.3333, 0.3435], ["H", 0.3333, 1.0, 0.3229], ["H", 0.1667, 0.1667, 0.3229], ["H", 0.3333, 0.5, 0.3229], ["H", 0.5, 0.8333, 0.3229], ["H", 0.6667, 0.6667, 0.3229], ["H", 0.6667, 0.1667, 0.3229], ["H", 0.8333, 0.5, 0.3229], ["H", 0.0, 0.8333, 0.3229], ["H", 1.0, 0.3333, 0.3229], ["Ga", 0.9986, 0.5033, 0.0011], ["Ga", 0.1657, 0.838, 0.0], ["Ga", 0.9995, 0.0031, 0.9993], ["Ga", 0.1674, 0.3372, 0.0001], ["Ga", 0.339, 0.671, 0.0002], ["Ga", 0.3364, 0.171, 0.9994], ["Ga", 0.5023, 0.5025, 0.9982], ["Ga", 0.668, 0.8396, 0.0002], ["Ga", 0.4982, 0.0034, 0.9996], ["Ga", 0.6665, 0.3369, 0.0006], ["Ga", 0.8353, 0.6713, 0.001], ["Ga", 0.8365, 0.1733, 0.0017], ["N", 0.1695, 0.6712, 0.0118], ["N", 0.3332, 0.0029, 0.0132], ["N", 0.1674, 0.1695, 0.0117], ["N", 0.3359, 0.5022, 0.0122], ["N", 0.5027, 0.8398, 0.0133], ["N", 0.499, 0.3363, 0.0132], ["N", 0.6668, 0.6722, 0.0124], ["N", 0.8344, 0.004, 0.0134], ["N", 0.6659, 0.1688, 0.0124], ["N", 0.8342, 0.504, 0.0139], ["N", 0.0004, 0.8383, 0.013], ["N", 0.003, 0.3389, 0.014], ["Ga", 0.1674, 0.6675, 0.0519], ["Ga", 0.3336, 0.0006, 0.0522], ["Ga", 0.1669, 0.1668, 0.0517], ["Ga", 0.3343, 0.5002, 0.0519], ["Ga", 0.5008, 0.8347, 0.0524], ["Ga", 0.4996, 0.3338, 0.0521], ["Ga", 0.6662, 0.6671, 0.052], ["Ga", 0.8335, 0.0, 0.0524], ["Ga", 0.6661, 0.1667, 0.0522], ["Ga", 0.8334, 0.5003, 0.0527], ["Ga", 0.0001, 0.8342, 0.0523], ["Ga", 0.0008, 0.3341, 0.0528], ["N", 0.0, 0.5, 0.0653], ["N", 0.1667, 0.8333, 0.0653], ["N", 0.0, 0.0, 0.0653], ["N", 0.1667, 0.3333, 0.0653], ["N", 0.3333, 0.6667, 0.0653], ["N", 0.3333, 0.1667, 0.0653], ["N", 0.5, 0.5, 0.0653], ["N", 0.6667, 0.8333, 0.0653], ["N", 0.5, 0.0, 0.0653], ["N", 0.6667, 0.3333, 0.0653], ["N", 0.8333, 0.6667, 0.0653], ["N", 0.8333, 0.1667, 0.0653], ["Ga", 0.0, 0.5, 0.1048], ["Ga", 0.1667, 0.8333, 0.1048], ["Ga", 0.0, 0.0, 0.1048], ["Ga", 0.1667, 0.3333, 0.1048], ["Ga", 0.3333, 0.6667, 0.1048], ["Ga", 0.3333, 0.1667, 0.1048], ["Ga", 0.5, 0.5, 0.1048], ["Ga", 0.6667, 0.8333, 0.1048], ["Ga", 0.5, 0.0, 0.1048], ["Ga", 0.6667, 0.3333, 0.1048], ["Ga", 0.8333, 0.6667, 0.1048], ["Ga", 0.8333, 0.1667, 0.1048], ["N", 0.1667, 0.6667, 0.1177], ["N", 0.3333, 1.0, 0.1177], ["N", 0.1667, 0.1667, 0.1177], ["N", 0.3333, 0.5, 0.1177], ["N", 0.5, 0.8333, 0.1177], ["N", 0.5, 0.3333, 0.1177], ["N", 0.6667, 0.6667, 0.1177], ["N", 0.8333, 1.0, 0.1177], ["N", 0.6667, 0.1667, 0.1177], ["N", 0.8333, 0.5, 0.1177], ["N", 0.0, 0.8333, 0.1177], ["N", 1.0, 0.3333, 0.1177], ["Ga", 0.1667, 0.6667, 0.1572], ["Ga", 0.3333, 1.0, 0.1572], ["Ga", 0.1667, 0.1667, 0.1572], ["Ga", 0.3333, 0.5, 0.1572], ["Ga", 0.5, 0.8333, 0.1572], ["Ga", 0.5, 0.3333, 0.1572], ["Ga", 0.6667, 0.6667, 0.1572], ["Ga", 0.8333, 1.0, 0.1572], ["Ga", 0.6667, 0.1667, 0.1572], ["Ga", 0.8333, 0.5, 0.1572], ["Ga", 0.0, 0.8333, 0.1572], ["Ga", 1.0, 0.3333, 0.1572], ["N", 0.0, 0.5, 0.1701], ["N", 0.1667, 0.8333, 0.1701], ["N", 0.0, 0.0, 0.1701], ["N", 0.1667, 0.3333, 0.1701], ["N", 0.3333, 0.6667, 0.1701], ["N", 0.3333, 0.1667, 0.1701], ["N", 0.5, 0.5, 0.1701], ["N", 0.6667, 0.8333, 0.1701], ["N", 0.5, 0.0, 0.1701], ["N", 0.6667, 0.3333, 0.1701], ["N", 0.8333, 0.6667, 0.1701], ["N", 0.8333, 0.1667, 0.1701], ["Ga", 0.0, 0.5, 0.2096], ["Ga", 0.1667, 0.8333, 0.2096], ["Ga", 0.0, 0.0, 0.2096], ["Ga", 0.1667, 0.3333, 0.2096], ["Ga", 0.3333, 0.6667, 0.2096], ["Ga", 0.3333, 0.1667, 0.2096], ["Ga", 0.5, 0.5, 0.2096], ["Ga", 0.6667, 0.8333, 0.2096], ["Ga", 0.5, 0.0, 0.2096], ["Ga", 0.6667, 0.3333, 0.2096], ["Ga", 0.8333, 0.6667, 0.2096], ["Ga", 0.8333, 0.1667, 0.2096], ["N", 0.1667, 0.6667, 0.2225], ["N", 0.3333, 1.0, 0.2225], ["N", 0.1667, 0.1667, 0.2225], ["N", 0.3333, 0.5, 0.2225], ["N", 0.5, 0.8333, 0.2225], ["N", 0.5, 0.3333, 0.2225], ["N", 0.6667, 0.6667, 0.2225], ["N", 0.8333, 1.0, 0.2225], ["N", 0.6667, 0.1667, 0.2225], ["N", 0.8333, 0.5, 0.2225], ["N", 0.0, 0.8333, 0.2225], ["N", 1.0, 0.3333, 0.2225], ["H", 0.3333, 1.0, 0.243], ["H", 0.1667, 0.1667, 0.243], ["H", 0.3333, 0.5, 0.243], ["H", 0.5, 0.8333, 0.243], ["H", 0.6667, 0.6667, 0.243], ["H", 0.6667, 0.1667, 0.243], ["H", 0.8333, 0.5, 0.243], ["H", 0.0, 0.8333, 0.243], ["H", 1.0, 0.3333, 0.243], ["Ga", 0.8573, 0.2042, 0.6351], ["O", 0.6602, 0.9542, 0.8647], ["O", 0.9068, 0.8319, 0.6563], ["O", 0.1663, 0.8499, 0.6664], ["O", 0.9403, 0.144, 0.8606], ["O", 0.4546, 0.8388, 0.6351], ["Nb", 0.5341, 0.1761, 0.6291], ["Ga", 0.1602, 0.4581, 0.6598], ["Nb", 0.413, 0.5721, 0.6978], ["O", 0.2514, 0.011, 0.9075], ["O", 0.4984, 0.1481, 0.8442], ["O", 0.6506, 0.4522, 0.8668], ["O", 0.6347, 0.8067, 0.6035], ["O", 0.4227, 0.0389, 0.6557], ["O", 0.5814, 0.6809, 0.8576], ["O", 0.1093, 0.7056, 0.8831], ["Nb", 0.7842, 0.0857, 0.8874], ["O", 0.7697, 0.16, 0.8166], ["O", 0.3692, 0.8572, 0.7022], ["O", 0.6593, 0.0122, 0.9197], ["O", 0.7016, 0.2207, 0.6435], ["O", 0.2184, 0.4257, 0.6955], ["O", 0.8038, 0.0136, 0.646], ["O", 0.1502, 0.5106, 0.9151], ["O", 0.3931, 0.6977, 0.9645], ["O", 0.4671, 0.8213, 0.8208], ["O", 0.8692, 0.9556, 0.811], ["O", 0.5724, 0.5516, 0.6968], ["Nb", 0.6949, 0.5172, 0.9454], ["O", 0.932, 0.1659, 0.7159], ["O", 0.1968, 0.9745, 0.8539], ["Nb", 0.1555, 0.4425, 0.7875], ["O", 0.0225, 0.4952, 0.7099], ["O", 0.469, 0.9866, 0.9616], ["O", 0.8192, 0.6801, 0.794], ["Nb", 0.0541, 0.7906, 0.8578], ["Nb", 0.3028, 0.9956, 0.9425], ["O", 0.4937, 0.3324, 0.6426], ["Nb", 0.4631, 0.6797, 0.6294], ["O", 0.4092, 0.6629, 0.7276], ["Nb", 0.8863, 0.5562, 0.7982], ["O", 0.1591, 0.8648, 0.9631], ["O", 0.0796, 0.2659, 0.8069], ["Ga", 0.9747, 0.6021, 0.7295], ["O", 0.749, 0.4025, 0.8156], ["Ga", 0.6765, 0.3351, 0.8911], ["O", 0.4382, 0.7017, 0.6726], ["O", 0.0335, 0.4931, 0.8007], ["O", 0.1407, 0.768, 0.7376], ["Ga", 0.1526, 0.651, 0.6148], ["O", 0.9909, 0.4881, 0.9637], ["O", 0.0641, 0.0017, 0.7015], ["Ga", 0.4926, 0.7882, 0.8568], ["Ga", 0.0514, 0.3551, 0.7188], ["Ga", 0.8001, 0.8261, 0.7839], ["O", 0.3413, 0.1542, 0.9623], ["Nb", 0.9145, 0.1289, 0.8238], ["O", 0.521, 0.0642, 0.6009], ["Nb", 0.4937, 0.8384, 0.9398], ["O", 0.9683, 0.007, 0.9623], ["O", 0.1536, 0.3491, 0.9626], ["O", 0.3222, 0.6339, 0.6015], ["O", 0.8638, 0.1925, 0.9646], ["O", 0.7625, 0.8425, 0.6991], ["Ga", 0.0926, 0.9645, 0.6666], ["Nb", 0.3319, 0.8479, 0.6655], ["Nb", 0.3824, 0.0508, 0.8737], ["O", 0.5075, 0.1828, 0.8991], ["O", 0.3976, 0.8938, 0.8739], ["Nb", 0.8427, 0.0342, 0.9426], ["O", 0.9457, 0.9553, 0.6022], ["O", 0.7743, 0.4623, 0.9161], ["O", 0.614, 0.7647, 0.7779], ["O", 0.9218, 0.2287, 0.9174], ["O", 0.3319, 0.4742, 0.6458], ["Nb", 0.8068, 0.8765, 0.6276], ["O", 0.3115, 0.6363, 0.8646], ["O", 0.7953, 0.6541, 0.6028], ["O", 0.8362, 0.6643, 0.9639], ["O", 0.6551, 0.6214, 0.913], ["O", 0.1202, 0.3679, 0.7532], ["O", 0.1813, 0.1343, 0.6492], ["O", 0.3458, 0.5416, 0.8002], ["O", 0.6579, 0.3632, 0.6028], ["O", 0.001, 0.3043, 0.657], ["O", 0.6725, 0.3611, 0.9645], ["Nb", 0.9099, 0.9878, 0.7184], ["O", 0.866, 0.9864, 0.9071], ["Nb", 0.2632, 0.6789, 0.8968], ["O", 0.2529, 0.6394, 0.7676], ["O", 0.1896, 0.8194, 0.6033], ["Nb", 0.6592, 0.5103, 0.624], ["O", 0.8927, 0.9234, 0.7533], ["O", 0.0221, 0.6966, 0.8258], ["O", 0.5343, 0.507, 0.962], ["O", 0.198, 0.6381, 0.6506], ["O", 0.3547, 0.1846, 0.6032], ["Ga", 0.6842, 0.2408, 0.8358], ["Nb", 0.2998, 0.2854, 0.6277], ["O", 0.6395, 0.6827, 0.6446], ["Nb", 0.6875, 0.6284, 0.8772], ["O", 0.441, 0.8883, 0.7636], ["Nb", 0.7632, 0.6746, 0.683], ["O", 0.676, 0.8841, 0.962], ["O", 0.1903, 0.3062, 0.6023], ["O", 0.852, 0.1612, 0.6007], ["O", 0.4964, 0.5073, 0.6045], ["O", 0.8806, 0.7645, 0.8685], ["O", 0.8863, 0.5264, 0.7612], ["O", 0.4585, 0.7288, 0.9088], ["O", 0.3219, 0.8308, 0.9251], ["Nb", 0.4442, 0.7362, 0.7889], ["O", 0.7576, 0.2484, 0.8714], ["Nb", 0.032, 0.3779, 0.9424], ["Nb", 0.3105, 0.7758, 0.7388], ["O", 0.7595, 0.5434, 0.657], ["O", 0.871, 0.6578, 0.7081], ["O", 0.0064, 0.4955, 0.6026]]}, "structure_after_r2scan": {"lattice_angstrom": [[9.567, 5.524, 0.0], [-9.567, 5.524, 0.0], [0.0, 0.0, 49.573]], "sites_fractional": [["Ga", 0.9993, 0.495, 0.5662], ["Ga", 0.1692, 0.8304, 0.5674], ["Ga", 0.9943, 0.9947, 0.5659], ["Ga", 0.1649, 0.3287, 0.5661], ["Ga", 0.332, 0.6622, 0.5643], ["Ga", 0.3329, 0.164, 0.5656], ["Ga", 0.4984, 0.4988, 0.566], ["Ga", 0.6627, 0.8315, 0.5658], ["Ga", 0.5007, 0.0044, 0.5658], ["Ga", 0.667, 0.334, 0.5652], ["Ga", 0.8327, 0.6657, 0.5656], ["Ga", 0.8346, 0.1671, 0.5659], ["N", 0.1665, 0.6636, 0.5526], ["N", 0.332, 0.9985, 0.5531], ["N", 0.1633, 0.1601, 0.5535], ["N", 0.3325, 0.4955, 0.5528], ["N", 0.498, 0.8346, 0.5537], ["N", 0.4989, 0.3329, 0.553], ["N", 0.6647, 0.6657, 0.553], ["N", 0.8291, 0.9957, 0.5528], ["N", 0.6685, 0.1692, 0.5527], ["N", 0.834, 0.4997, 0.5532], ["N", 0.0013, 0.8305, 0.5538], ["N", 0.0025, 0.3315, 0.5526], ["Ga", 0.1662, 0.6664, 0.5137], ["Ga", 0.3328, 0.9995, 0.5138], ["Ga", 0.1661, 0.1657, 0.5139], ["Ga", 0.3331, 0.4989, 0.5135], ["Ga", 0.5, 0.834, 0.5138], ["Ga", 0.4999, 0.3335, 0.5136], ["Ga", 0.6664, 0.6666, 0.5136], ["Ga", 0.8328, 0.9996, 0.5137], ["Ga", 0.6673, 0.1673, 0.5136], ["Ga", 0.8338, 0.5001, 0.5137], ["Ga", 0.0007, 0.833, 0.5141], ["Ga", 0.0007, 0.3334, 0.5137], ["N", 0.0, 0.5, 0.5007], ["N", 0.1667, 0.8333, 0.5007], ["N", 0.0, 0.0, 0.5007], ["N", 0.1667, 0.3333, 0.5007], ["N", 0.3333, 0.6667, 0.5007], ["N", 0.3333, 0.1667, 0.5007], ["N", 0.5, 0.5, 0.5007], ["N", 0.6667, 0.8333, 0.5007], ["N", 0.5, 0.0, 0.5007], ["N", 0.6667, 0.3333, 0.5007], ["N", 0.8333, 0.6667, 0.5007], ["N", 0.8333, 0.1667, 0.5007], ["Ga", 0.0, 0.5, 0.4612], ["Ga", 0.1667, 0.8333, 0.4612], ["Ga", 0.0, 0.0, 0.4612], ["Ga", 0.1667, 0.3333, 0.4612], ["Ga", 0.3333, 0.6667, 0.4612], ["Ga", 0.3333, 0.1667, 0.4612], ["Ga", 0.5, 0.5, 0.4612], ["Ga", 0.6667, 0.8333, 0.4612], ["Ga", 0.5, 0.0, 0.4612], ["Ga", 0.6667, 0.3333, 0.4612], ["Ga", 0.8333, 0.6667, 0.4612], ["Ga", 0.8333, 0.1667, 0.4612], ["N", 0.1667, 0.6667, 0.4483], ["N", 0.3333, 1.0, 0.4483], ["N", 0.1667, 0.1667, 0.4483], ["N", 0.3333, 0.5, 0.4483], ["N", 0.5, 0.8333, 0.4483], ["N", 0.5, 0.3333, 0.4483], ["N", 0.6667, 0.6667, 0.4483], ["N", 0.8333, 1.0, 0.4483], ["N", 0.6667, 0.1667, 0.4483], ["N", 0.8333, 0.5, 0.4483], ["N", 0.0, 0.8333, 0.4483], ["N", 1.0, 0.3333, 0.4483], ["Ga", 0.1667, 0.6667, 0.4088], ["Ga", 0.3333, 1.0, 0.4088], ["Ga", 0.1667, 0.1667, 0.4088], ["Ga", 0.3333, 0.5, 0.4088], ["Ga", 0.5, 0.8333, 0.4088], ["Ga", 0.5, 0.3333, 0.4088], ["Ga", 0.6667, 0.6667, 0.4088], ["Ga", 0.8333, 1.0, 0.4088], ["Ga", 0.6667, 0.1667, 0.4088], ["Ga", 0.8333, 0.5, 0.4088], ["Ga", 0.0, 0.8333, 0.4088], ["Ga", 1.0, 0.3333, 0.4088], ["N", 0.0, 0.5, 0.3959], ["N", 0.1667, 0.8333, 0.3959], ["N", 0.0, 0.0, 0.3959], ["N", 0.1667, 0.3333, 0.3959], ["N", 0.3333, 0.6667, 0.3959], ["N", 0.3333, 0.1667, 0.3959], ["N", 0.5, 0.5, 0.3959], ["N", 0.6667, 0.8333, 0.3959], ["N", 0.5, 0.0, 0.3959], ["N", 0.6667, 0.3333, 0.3959], ["N", 0.8333, 0.6667, 0.3959], ["N", 0.8333, 0.1667, 0.3959], ["Ga", 0.0, 0.5, 0.3564], ["Ga", 0.1667, 0.8333, 0.3564], ["Ga", 0.0, 0.0, 0.3564], ["Ga", 0.1667, 0.3333, 0.3564], ["Ga", 0.3333, 0.6667, 0.3564], ["Ga", 0.3333, 0.1667, 0.3564], ["Ga", 0.5, 0.5, 0.3564], ["Ga", 0.6667, 0.8333, 0.3564], ["Ga", 0.5, 0.0, 0.3564], ["Ga", 0.6667, 0.3333, 0.3564], ["Ga", 0.8333, 0.6667, 0.3564], ["Ga", 0.8333, 0.1667, 0.3564], ["N", 0.1667, 0.6667, 0.3435], ["N", 0.3333, 1.0, 0.3435], ["N", 0.1667, 0.1667, 0.3435], ["N", 0.3333, 0.5, 0.3435], ["N", 0.5, 0.8333, 0.3435], ["N", 0.5, 0.3333, 0.3435], ["N", 0.6667, 0.6667, 0.3435], ["N", 0.8333, 1.0, 0.3435], ["N", 0.6667, 0.1667, 0.3435], ["N", 0.8333, 0.5, 0.3435], ["N", 0.0, 0.8333, 0.3435], ["N", 1.0, 0.3333, 0.3435], ["H", 0.3333, 1.0, 0.3229], ["H", 0.1667, 0.1667, 0.3229], ["H", 0.3333, 0.5, 0.3229], ["H", 0.5, 0.8333, 0.3229], ["H", 0.6667, 0.6667, 0.3229], ["H", 0.6667, 0.1667, 0.3229], ["H", 0.8333, 0.5, 0.3229], ["H", 0.0, 0.8333, 0.3229], ["H", 1.0, 0.3333, 0.3229], ["Ga", 0.998, 0.5002, 0.0006], ["Ga", 0.1664, 0.8365, 0.9997], ["Ga", 0.9994, 0.001, 0.9998], ["Ga", 0.1671, 0.3351, 0.0003], ["Ga", 0.3384, 0.6692, 0.0006], ["Ga", 0.336, 0.1685, 0.9988], ["Ga", 0.5022, 0.5006, 0.9986], ["Ga", 0.6675, 0.8376, 0.0006], ["Ga", 0.4976, 0.0011, 0.9993], ["Ga", 0.6659, 0.3351, 0.0009], ["Ga", 0.8346, 0.6685, 0.0006], ["Ga", 0.8359, 0.1707, 0.0015], ["N", 0.1685, 0.6688, 0.0117], ["N", 0.3334, 0.0015, 0.0131], ["N", 0.1678, 0.1676, 0.0118], ["N", 0.3355, 0.5004, 0.0124], ["N", 0.5024, 0.8384, 0.0135], ["N", 0.498, 0.3336, 0.0132], ["N", 0.6672, 0.6705, 0.0125], ["N", 0.8344, 0.0024, 0.0136], ["N", 0.6657, 0.1667, 0.0124], ["N", 0.8344, 0.5021, 0.0138], ["N", 0.0003, 0.8356, 0.0128], ["N", 0.0025, 0.3365, 0.014], ["Ga", 0.167, 0.6672, 0.0518], ["Ga", 0.3337, 0.0006, 0.0521], ["Ga", 0.1672, 0.1667, 0.0518], ["Ga", 0.3341, 0.4998, 0.052], ["Ga", 0.5007, 0.8347, 0.0525], ["Ga", 0.4992, 0.3332, 0.0521], ["Ga", 0.6664, 0.667, 0.052], ["Ga", 0.8335, 0.0, 0.0526], ["Ga", 0.6659, 0.1662, 0.0521], ["Ga", 0.8335, 0.5002, 0.0526], ["Ga", 0.0, 0.8337, 0.0522], ["Ga", 0.0006, 0.3339, 0.0528], ["N", 0.0, 0.5, 0.0653], ["N", 0.1667, 0.8333, 0.0653], ["N", 0.0, 0.0, 0.0653], ["N", 0.1667, 0.3333, 0.0653], ["N", 0.3333, 0.6667, 0.0653], ["N", 0.3333, 0.1667, 0.0653], ["N", 0.5, 0.5, 0.0653], ["N", 0.6667, 0.8333, 0.0653], ["N", 0.5, 0.0, 0.0653], ["N", 0.6667, 0.3333, 0.0653], ["N", 0.8333, 0.6667, 0.0653], ["N", 0.8333, 0.1667, 0.0653], ["Ga", 0.0, 0.5, 0.1048], ["Ga", 0.1667, 0.8333, 0.1048], ["Ga", 0.0, 0.0, 0.1048], ["Ga", 0.1667, 0.3333, 0.1048], ["Ga", 0.3333, 0.6667, 0.1048], ["Ga", 0.3333, 0.1667, 0.1048], ["Ga", 0.5, 0.5, 0.1048], ["Ga", 0.6667, 0.8333, 0.1048], ["Ga", 0.5, 0.0, 0.1048], ["Ga", 0.6667, 0.3333, 0.1048], ["Ga", 0.8333, 0.6667, 0.1048], ["Ga", 0.8333, 0.1667, 0.1048], ["N", 0.1667, 0.6667, 0.1177], ["N", 0.3333, 1.0, 0.1177], ["N", 0.1667, 0.1667, 0.1177], ["N", 0.3333, 0.5, 0.1177], ["N", 0.5, 0.8333, 0.1177], ["N", 0.5, 0.3333, 0.1177], ["N", 0.6667, 0.6667, 0.1177], ["N", 0.8333, 1.0, 0.1177], ["N", 0.6667, 0.1667, 0.1177], ["N", 0.8333, 0.5, 0.1177], ["N", 0.0, 0.8333, 0.1177], ["N", 1.0, 0.3333, 0.1177], ["Ga", 0.1667, 0.6667, 0.1572], ["Ga", 0.3333, 1.0, 0.1572], ["Ga", 0.1667, 0.1667, 0.1572], ["Ga", 0.3333, 0.5, 0.1572], ["Ga", 0.5, 0.8333, 0.1572], ["Ga", 0.5, 0.3333, 0.1572], ["Ga", 0.6667, 0.6667, 0.1572], ["Ga", 0.8333, 1.0, 0.1572], ["Ga", 0.6667, 0.1667, 0.1572], ["Ga", 0.8333, 0.5, 0.1572], ["Ga", 0.0, 0.8333, 0.1572], ["Ga", 1.0, 0.3333, 0.1572], ["N", 0.0, 0.5, 0.1701], ["N", 0.1667, 0.8333, 0.1701], ["N", 0.0, 0.0, 0.1701], ["N", 0.1667, 0.3333, 0.1701], ["N", 0.3333, 0.6667, 0.1701], ["N", 0.3333, 0.1667, 0.1701], ["N", 0.5, 0.5, 0.1701], ["N", 0.6667, 0.8333, 0.1701], ["N", 0.5, 0.0, 0.1701], ["N", 0.6667, 0.3333, 0.1701], ["N", 0.8333, 0.6667, 0.1701], ["N", 0.8333, 0.1667, 0.1701], ["Ga", 0.0, 0.5, 0.2096], ["Ga", 0.1667, 0.8333, 0.2096], ["Ga", 0.0, 0.0, 0.2096], ["Ga", 0.1667, 0.3333, 0.2096], ["Ga", 0.3333, 0.6667, 0.2096], ["Ga", 0.3333, 0.1667, 0.2096], ["Ga", 0.5, 0.5, 0.2096], ["Ga", 0.6667, 0.8333, 0.2096], ["Ga", 0.5, 0.0, 0.2096], ["Ga", 0.6667, 0.3333, 0.2096], ["Ga", 0.8333, 0.6667, 0.2096], ["Ga", 0.8333, 0.1667, 0.2096], ["N", 0.1667, 0.6667, 0.2225], ["N", 0.3333, 1.0, 0.2225], ["N", 0.1667, 0.1667, 0.2225], ["N", 0.3333, 0.5, 0.2225], ["N", 0.5, 0.8333, 0.2225], ["N", 0.5, 0.3333, 0.2225], ["N", 0.6667, 0.6667, 0.2225], ["N", 0.8333, 1.0, 0.2225], ["N", 0.6667, 0.1667, 0.2225], ["N", 0.8333, 0.5, 0.2225], ["N", 0.0, 0.8333, 0.2225], ["N", 1.0, 0.3333, 0.2225], ["H", 0.3333, 1.0, 0.243], ["H", 0.1667, 0.1667, 0.243], ["H", 0.3333, 0.5, 0.243], ["H", 0.5, 0.8333, 0.243], ["H", 0.6667, 0.6667, 0.243], ["H", 0.6667, 0.1667, 0.243], ["H", 0.8333, 0.5, 0.243], ["H", 0.0, 0.8333, 0.243], ["H", 1.0, 0.3333, 0.243], ["Ga", 0.8564, 0.2005, 0.6355], ["O", 0.6522, 0.9251, 0.8656], ["O", 0.9084, 0.8272, 0.6562], ["O", 0.1658, 0.8469, 0.666], ["O", 0.9321, 0.1211, 0.8605], ["O", 0.4613, 0.837, 0.637], ["Nb", 0.5323, 0.1678, 0.6299], ["Ga", 0.1641, 0.4514, 0.6592], ["Nb", 0.4139, 0.5613, 0.6988], ["O", 0.2361, 0.9937, 0.907], ["O", 0.4902, 0.1318, 0.8466], ["O", 0.6284, 0.4099, 0.8684], ["O", 0.6374, 0.8044, 0.604], ["O", 0.4241, 0.0326, 0.6569], ["O", 0.5726, 0.6474, 0.8567], ["O", 0.1037, 0.6821, 0.8832], ["Nb", 0.7774, 0.0625, 0.8874], ["O", 0.7612, 0.1471, 0.8185], ["O", 0.3495, 0.8334, 0.7032], ["O", 0.657, 0.0003, 0.9201], ["O", 0.7005, 0.2165, 0.6442], ["O", 0.2194, 0.4136, 0.6945], ["O", 0.8094, 0.0127, 0.6464], ["O", 0.1501, 0.5, 0.916], ["O", 0.391, 0.6926, 0.965], ["O", 0.4664, 0.7966, 0.8197], ["O", 0.8533, 0.9355, 0.8107], ["O", 0.5792, 0.5499, 0.6973], ["Nb", 0.6897, 0.5073, 0.9455], ["O", 0.9342, 0.1663, 0.7162], ["O", 0.1847, 0.9452, 0.8541], ["Nb", 0.152, 0.418, 0.7876], ["O", 0.0724, 0.5224, 0.7171], ["O", 0.4688, 0.9809, 0.9615], ["O", 0.8262, 0.6682, 0.7933], ["Nb", 0.0451, 0.7602, 0.8574], ["Nb", 0.3046, 0.9919, 0.9413], ["O", 0.4935, 0.3262, 0.6428], ["Nb", 0.4658, 0.6774, 0.6305], ["O", 0.4007, 0.6405, 0.7291], ["Nb", 0.882, 0.5344, 0.7979], ["O", 0.1658, 0.8604, 0.9628], ["O", 0.0707, 0.2431, 0.8075], ["Ga", 0.9714, 0.5975, 0.7315], ["O", 0.7429, 0.3898, 0.8171], ["Ga", 0.6578, 0.2995, 0.8943], ["O", 0.4385, 0.6913, 0.6738], ["O", 0.0194, 0.461, 0.7988], ["O", 0.1303, 0.7647, 0.7422], ["Ga", 0.1574, 0.6495, 0.6148], ["O", 0.9874, 0.4743, 0.9636], ["O", 0.0658, 0.9996, 0.7017], ["Ga", 0.4905, 0.7604, 0.8555], ["Ga", 0.0654, 0.3537, 0.7197], ["Ga", 0.7982, 0.8088, 0.783], ["O", 0.3377, 0.1472, 0.9618], ["Nb", 0.9029, 0.109, 0.8239], ["O", 0.5191, 0.056, 0.6016], ["Nb", 0.4925, 0.8318, 0.9402], ["O", 0.9689, 0.9996, 0.9628], ["O", 0.1515, 0.3397, 0.9628], ["O", 0.3271, 0.6368, 0.602], ["O", 0.8609, 0.1824, 0.9645], ["O", 0.768, 0.8397, 0.6991], ["Ga", 0.0932, 0.9625, 0.6667], ["Nb", 0.3279, 0.839, 0.6664], ["Nb", 0.3684, 0.025, 0.8743], ["O", 0.4918, 0.1441, 0.9029], ["O", 0.3882, 0.8718, 0.8729], ["Nb", 0.8423, 0.0228, 0.9428], ["O", 0.9482, 0.9538, 0.6024], ["O", 0.7624, 0.4405, 0.9165], ["O", 0.6099, 0.7379, 0.7768], ["O", 0.9228, 0.2091, 0.9174], ["O", 0.3338, 0.4693, 0.6453], ["Nb", 0.8097, 0.8746, 0.6276], ["O", 0.3113, 0.6168, 0.8652], ["O", 0.7965, 0.6495, 0.6029], ["O", 0.8328, 0.6546, 0.9636], ["O", 0.6436, 0.5981, 0.9125], ["O", 0.132, 0.3468, 0.7533], ["O", 0.1829, 0.1333, 0.6494], ["O", 0.342, 0.5196, 0.7997], ["O", 0.6596, 0.3578, 0.603], ["O", 0.9945, 0.3107, 0.6579], ["O", 0.6668, 0.3512, 0.9647], ["Nb", 0.9121, 0.9871, 0.7186], ["O", 0.8581, 0.9645, 0.9078], ["Nb", 0.265, 0.6663, 0.897], ["O", 0.2396, 0.6168, 0.7691], ["O", 0.1899, 0.817, 0.6036], ["Nb", 0.6602, 0.5048, 0.6238], ["O", 0.8912, 0.9176, 0.7531], ["O", 0.0207, 0.6673, 0.8253], ["O", 0.5323, 0.5006, 0.9625], ["O", 0.2018, 0.6339, 0.6508], ["O", 0.3546, 0.1793, 0.6031], ["Ga", 0.6764, 0.2291, 0.8377], ["Nb", 0.3017, 0.281, 0.6273], ["O", 0.6419, 0.6808, 0.645], ["Nb", 0.6741, 0.5914, 0.8768], ["O", 0.4316, 0.8598, 0.7624], ["Nb", 0.7657, 0.6708, 0.683], ["O", 0.6745, 0.8768, 0.9627], ["O", 0.1912, 0.3035, 0.6024], ["O", 0.8501, 0.1585, 0.6011], ["O", 0.4975, 0.5015, 0.6046], ["O", 0.8674, 0.7235, 0.868], ["O", 0.8707, 0.5009, 0.7605], ["O", 0.4561, 0.7151, 0.91], ["O", 0.3236, 0.8252, 0.9242], ["Nb", 0.4404, 0.7136, 0.7873], ["O", 0.7451, 0.2223, 0.8733], ["Nb", 0.0289, 0.3643, 0.9423], ["Nb", 0.2868, 0.7471, 0.7397], ["O", 0.7581, 0.5376, 0.6569], ["O", 0.8739, 0.648, 0.7075], ["O", 0.0112, 0.4933, 0.6027]]}, "definitions": "The barrier for holes is the channel's valence edge less the insulator's, and that for electrons is the insulator's conduction edge less the channel's. By our own rule, the glass's valence edge passes over one filled level for every 20 anions, which in oxides usually puts it 0.2 to 0.7 eV under the highest, and with nitrogen can put it further. Its conduction edge passes over up to as many empty levels that are spread over fewer than ten atoms.", "run_times": ["r²SCAN and HSE06 on the channel's crystal (4 atoms): 11 s on 16 vCPUs (Intel Xeon).", "melt, quench and vibrations of the glass with PET-MAD, 6 runs (96 atoms): 2,056 to 3,158 s each on 4 vCPUs (AMD EPYC).", "r²SCAN relaxation of the glass in the DFT code, 6 runs (96 atoms): 209 to 588 s each on 16 vCPUs (AMD EPYC, Intel Xeon).", "levels of the glass in the DFT code, once with HSE06 and twice with dielectric-dependent PBE0, 6 runs (96 atoms): 271 to 577 s each on 16 vCPUs (AMD EPYC, Intel Xeon).", "melt and quench of the insulator on the channel with PET-MAD, 10 runs (286 atoms): 802 to 1,728 s each on 16 vCPUs (AMD EPYC, Intel Xeon).", "r²SCAN relaxation of the stack in the DFT code, 10 runs (376 atoms): 570 to 1,506 s each on 16 vCPUs (Intel Xeon)."]}